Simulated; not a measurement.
{"formula": "Ni3Cu2Ge2", "space_group": "R-3m", "property": "relaxed structure and formation energy", "method": {"name": "r²SCAN", "program": "dft", "known_error": "On alloys and other crystals with few anions or none in our tests, it missed measured formation enthalpies by 0.05 eV per atom and volumes by 1.5% on average. Its competing phases and elements may have used any of our builds. Put on one zero, their energies agreed within 0.13 meV per atom in nine of ten, but about one magnetic run in fifty ended in another state."}, "notes": ["A learned potential took the relaxation's first steps, and DFT finished it. No distortion of lower symmetry was looked for, except any that an order of spins or orbitals brings, so the crystal may be unstable against one.", "The hull is built from a list of measured and predicted phases of these elements, in the same method. Most of those were relaxed by a learned potential and then loosely by DFT, which in a few left the potential's cell as it was.", "In our tests the cohesive energies of 22 transition metals missed by 0.4 eV per atom on average, and a compound carries its elements' errors in proportion.", "The states at the Fermi level are averaged over about 0.1 eV.", "A label such as Ni1 counts that element's sites, in the structure's order.", "The formation energy is relative to ferromagnetic fcc Ni, fcc Cu and diamond Ge.", "Our list of phases has no other structure of this formula, so none was compared."], "values": {"formation_energy_eV_per_atom": -0.129, "energy_above_hull_meV_per_atom": 64, "cohesive_energy_eV_per_atom": 4.34, "band_gap_eV": 0.0, "states_at_fermi_level_per_eV_per_atom": 0.44, "unenhanced_sommerfeld_coefficient_mJ_per_K2_per_mol_of_atoms": 1.03, "density_g_per_cm3": 8.8, "volume_Å3_per_atom": 12.09, "magnetic_order": "none", "dimensions_of_bonding": 3, "is_polar": false, "nearest_neighbours_Å": {"Ni–Ge": 2.29, "Ni–Cu": 2.52}, "neighbours": {"Ni1": "2 Cu at 2.52 Å, 6 Ni at 2.57 Å and 6 Ge at 2.64 Å", "Ni2": "4 Ge (3 at 2.29 and 1 at 2.48 Å), 4 Cu (1 at 2.53 and 3 at 2.66 Å) and 3 Ni at 2.57 Å", "Cu": "5 Ni (1 at 2.52, 1 at 2.53 and 3 at 2.66 Å), 3 Cu at 2.57 Å and 3 Ge at 2.59 Å", "Ge": "7 Ni (3 at 2.29, 1 at 2.48 and 3 at 2.64 Å) and 3 Cu at 2.59 Å"}, "shortest_distances_of_other_pairs_Å": {"Ge–Ge": 3.49}, "lowest_mixture_of_other_formulas": [{"formula": "Ni3Ge2", "space_group": "Pnma", "share_of_atoms": 0.714, "formation_energy_eV_per_atom": -0.271, "structure_is_by_analogy": true}, {"formula": "Cu", "share_of_atoms": 0.286}], "energy_above_that_mixture_meV_per_atom": 64}, "structure": {"cell": {"a": 3.966, "c": 18.643}, "sites": [["Ni", "3a", 0, 0, 0], ["Ni", "6c", 0, 0, 0.2709], ["Cu", "6c", 0, 0, 0.1352], ["Ge", "6c", 0, 0, 0.4041]], "relaxed_in": "r²SCAN", "before_relaxation": {"source": "a calculated one from the Alexandria database", "space_group": "R-3m", "cell": {"a": 4.019, "c": 18.786}, "sites": [["Ni", "3a", 0, 0, 0], ["Ni", "6c", 0, 0, 0.2708], ["Cu", "6c", 0, 0, 0.1352], ["Ge", "6c", 0, 0, 0.4048]]}}, "notes_on_the_results": {"notes": ["No lower state came from starting with parallel or opposed spins."]}, "run_times": {"relaxation_and_ground_state": ["The learned potential PET-OMat, first guess at the structure, which DFT may not use (7 atoms): 7 s on 4 vCPUs (AMD EPYC).", "r²SCAN single point, 7 runs: from 7 s (7 atoms, 392 k-points, light settings) to 20 s (14 atoms, 196 k-points, spin-polarised, light settings) on 4 vCPUs (AMD EPYC), summing to 85 s.", "r²SCAN single point, 2 runs (14 atoms, 196 k-points, spin-polarised, light settings): 15 s each on 16 vCPUs (AMD EPYC).", "r²SCAN relaxation (7 atoms, 500 k-points, 6 steps): 15 s on 4 vCPUs (AMD EPYC).", "r²SCAN single point with band energies (7 atoms, 500 k-points, bands at 266 k-points): 18 s on 4 vCPUs (AMD EPYC).", "Together these used 16 vCPU-minutes."]}}